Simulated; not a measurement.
{"material": "amorphous SiO₂/largely crystalline HfO₂ with an oxide layer of 50% Ba and 50% Po", "family": "dipole layers between amorphous silica and largely crystalline hafnia", "design": {"dopant": "Ba", "codopant": "Po", "share": 50}, "added_cations_1e14_per_cm2": {"Ba": 3.63, "Po": 3.63}, "method": "Learned potentials made this structure. NEP89 quenched the two films, and PET-MAD relaxed them, and then, with every mass set to 25 u, melted the middle of the stack at 5000 K, held it at 3200 K for 4.5 ps, cooled it to 1400 K in 9 ps and then to 100 K, and relaxed it. r²SCAN at 500 eV (PAW, Γ point, dipole correction) then relaxed it for up to 12 steps, towards 0.12 eV/Å. Atoms tagged 0 stayed where the potentials put them, and those tagged 2 moved as one body. The undoped stacks' and crystalline oxides' values were calculated beforehand in the DFT code, with the same PAW files. A threshold shift is the vacuum step of a blank, which is the same stack with a layer of HfO₂, less this stack's.", "check_against_measurements": "This method missed its check: for six elements, differences between mean shifts were 0.32 V off, where 0.25 was allowed and predicting no change gives 0.44. That supports a large change's direction, and not its size. The other quantities are unchecked. No measured shift was compared for Ba. No measured shift was compared for Po.", "limits": "There is no silicon channel, gate metal or fixed charge, and the layer was put at the interface by hand. The potentials have no explicit long-range electrostatics. PET-MAD's energies favour large dipoles more than r²SCAN's do, so it probably exaggerates differences between layers. The slab's free faces can set its gap. The melt's height is fixed by an assumed volume for each oxide, which the added thickness mostly repeats.", "note": "This is one small glass. Its step scatters from glass to glass by 0.6 to 1.2 V, depending on the layer, so only the mean of many is a prediction. A state's shares are as the DFT code divides it among the atoms, and another division would give other shares.", "zero_of_the_shifts": "The blank only adds HfO₂ to HfO₂, which should shift nothing, yet its vacuum step lies 0.26 ± 0.05 V from that of the stack with no layer, for an unknown cause. So the zero of these shifts is unsure by about that much, and those from the blank were mostly more negative than the measured ones.", "threshold_shift_of_all_cells_V": {"mean": -1.152, "standard_error": 0.073, "cells": 127, "mean_from_the_stack_with_no_layer": -0.888}, "r2SCAN": {"vacuum_step_hafnia_less_silica_eV": -0.599, "slab_gap_eV": 2.809, "highest_filled_state_shares": {"O": 0.95, "Si": 0.0, "Hf": 0.05, "Ba": 0.0, "Po": 0.0}, "lowest_empty_state_shares": {"O": 0.48, "Si": 0.05, "Hf": 0.0, "Ba": 0.0, "Po": 0.46}, "threshold_shift_V": -1.4, "largest_force_left_eV_per_angstrom": 0.337, "dopants": {"Ba": {"effective_coordination_number": 5.97, "oxygen_bond_angstrom": 2.729, "share_of_its_oxygens_on_Si": 0.3, "share_of_its_oxygens_on_Hf": 0.74}, "Po": {"effective_coordination_number": 3.62, "oxygen_bond_angstrom": 2.081, "share_of_its_oxygens_on_Si": 0.5, "share_of_its_oxygens_on_Hf": 0.44}}, "Si_O_Si_bridges": 42, "oxygens_on_one_Si": 12, "O_O_bonds": 0}, "HSE06_on_that_structure": {"vacuum_step_hafnia_less_silica_eV": -0.643, "slab_gap_eV": 3.811}, "structure_from_the_learned_potentials": {"cell_angstrom": [10.5, 10.5, 30.0], "elements": "O O O O Si O O Si O O O Si O O Si O O Si O O O O O O O O O O Si O Si O Si O O Si O Si O O O O Si O Si O O Si O O Si Si Si O O Si O O O O O Si Si O Si Si O Si Si Si O O O O O O O O O O O Hf Hf O Hf Hf O O O O O O O O O O O O O Hf O Hf O Hf O O O Hf O O O O Hf O O O O O Hf O Hf O Hf Hf Hf Hf Hf Hf Hf Hf O O O Hf Hf O O Hf O O O Hf O Hf Ba O Po O O Ba O O O O Po O O Po O O O Ba Ba Po", "tags": "10111101010011110011001101001001100010001001010101010111000000010100100111211111222121211122212122222212121112221111221211211111212212222222111211111111111111111111", "positions_angstrom": [[1.232, 1.951, 10.049], [8.316, 8.392, 5.596], [4.318, 5.309, 12.338], [10.224, 2.738, 12.723], [2.473, 1.895, 11.119], [5.082, 9.287, 18.459], [6.318, 6.711, 5.418], [5.352, 5.15, 11.071], [1.421, 1.264, 5.672], [3.79, 1.454, 10.297], [6.534, 1.057, 6.097], [5.37, 5.598, 6.109], [0.425, 3.932, 15.461], [4.462, 5.222, 9.74], [8.579, 9.174, 11.686], [7.986, 2.297, 11.82], [9.181, 1.003, 5.738], [1.27, 0.757, 8.969], [6.289, 1.215, 10.166], [6.036, 3.713, 11.142], [0.269, 9.429, 5.872], [5.67, 9.144, 5.904], [8.665, 7.58, 12.257], [3.16, 7.458, 9.183], [2.613, 5.385, 7.713], [6.567, 6.24, 11.232], [7.86, 4.992, 8.274], [8.038, 2.604, 7.454], [2.693, 4.906, 12.264], [3.978, 0.631, 5.872], [2.709, 4.539, 6.328], [9.07, 6.267, 10.103], [1.205, 5.29, 15.041], [3.137, 3.019, 6.626], [5.168, 0.045, 8.17], [8.206, 8.943, 8.497], [1.383, 9.812, 9.686], [0.126, 0.5, 6.255], [1.202, 4.577, 5.736], [2.591, 0.856, 8.042], [5.595, 1.714, 12.779], [9.595, 8.329, 7.918], [6.825, 8.054, 6.179], [1.877, 5.888, 11.307], [2.78, 1.459, 6.541], [4.771, 9.536, 10.643], [8.992, 4.563, 5.934], [8.182, 6.246, 11.464], [10.44, 6.802, 5.944], [9.165, 8.613, 16.109], [10.389, 5.257, 6.417], [1.014, 10.029, 12.574], [3.793, 6.082, 8.553], [10.082, 9.856, 11.733], [9.481, 3.73, 10.168], [6.378, 2.149, 11.464], [3.939, 5.173, 5.441], [8.042, 10.459, 7.931], [7.034, 8.044, 7.808], [0.086, 0.824, 7.868], [4.993, 6.322, 7.51], [9.786, 8.22, 6.303], [7.77, 4.099, 6.924], [8.191, 8.988, 10.109], [9.235, 4.966, 9.143], [4.94, 0.335, 9.775], [6.305, 4.276, 6.266], [5.329, 0.082, 6.547], [9.14, 3.446, 11.739], [7.97, 1.132, 6.819], [10.423, 5.112, 8.051], [2.239, 4.958, 13.822], [7.487, 3.27, 17.498], [8.622, 5.349, 16.261], [5.814, 7.126, 24.528], [5.488, 4.817, 18.924], [9.743, 3.468, 20.862], [1.876, 8.656, 12.221], [8.596, 4.909, 12.318], [0.193, 6.492, 14.521], [8.577, 1.874, 22.766], [1.857, 8.871, 24.154], [4.443, 0.122, 23.055], [8.124, 2.854, 14.738], [9.691, 3.624, 23.055], [7.005, 5.208, 17.682], [5.855, 5.369, 22.572], [4.294, 3.586, 20.916], [7.592, 9.911, 12.678], [5.174, 9.302, 15.883], [8.256, 7.12, 24.58], [3.004, 0.122, 24.579], [3.328, 5.373, 22.767], [2.007, 5.388, 19.345], [0.564, 7.124, 24.526], [9.773, 0.188, 20.946], [5.814, 3.622, 24.53], [0.607, 8.87, 22.569], [3.005, 3.622, 24.582], [1.856, 5.372, 24.154], [8.256, 0.121, 24.579], [7.109, 8.871, 24.156], [2.068, 5.768, 16.311], [1.857, 1.87, 24.155], [9.91, 7.289, 20.833], [0.605, 5.373, 22.568], [7.332, 8.658, 20.192], [8.669, 7.583, 19.209], [4.195, 1.533, 18.585], [3.328, 1.873, 22.766], [8.579, 8.871, 22.765], [8.576, 5.373, 22.764], [5.27, 7.66, 17.052], [7.079, 7.344, 17.843], [4.552, 7.121, 20.89], [9.915, 9.125, 18.745], [8.256, 3.624, 24.582], [5.855, 1.864, 22.572], [1.825, 7.151, 17.898], [0.604, 1.863, 22.57], [9.246, 3.267, 16.448], [4.665, 0.126, 20.971], [7.108, 1.87, 24.156], [5.452, 8.871, 20.414], [0.023, 9.986, 17.003], [10.46, 5.019, 19.621], [0.296, 1.747, 20.129], [3.931, 5.461, 19.952], [4.442, 3.623, 23.059], [3.427, 1.693, 20.415], [3.005, 7.122, 24.58], [5.856, 8.87, 22.572], [1.86, 0.368, 20.596], [9.693, 0.123, 23.053], [7.108, 5.372, 24.157], [3.328, 8.872, 22.765], [0.564, 3.624, 24.524], [4.443, 7.124, 23.056], [5.815, 0.123, 24.528], [0.564, 0.122, 24.526], [2.057, 8.164, 19.614], [0.663, 9.124, 20.5], [5.786, 5.904, 16.147], [9.693, 7.123, 23.053], [5.586, 3.611, 14.467], [3.885, 6.787, 18.157], [9.143, 1.223, 13.874], [1.575, 8.85, 16.846], [1.925, 2.858, 19.864], [7.06, 3.278, 20.525], [8.325, 5.492, 19.327], [4.38, 1.677, 15.847], [10.411, 6.56, 18.251], [2.049, 0.756, 12.217], [8.803, 6.994, 15.014], [10.281, 3.634, 18.232], [0.479, 0.987, 18.257], [1.484, 7.806, 10.326], [2.672, 3.347, 11.798], [0.5, 10.328, 14.081], [9.723, 1.242, 15.956], [4.891, 9.765, 13.044], [2.295, 3.06, 17.269], [5.408, 0.555, 17.15]]}, "structure_after_r2SCAN": {"cell_angstrom": [10.5, 10.5, 30.0], "elements": "O O O O Si O O Si O O O Si O O Si O O Si O O O O O O O O O O Si O Si O Si O O Si O Si O O O O Si O Si O O Si O O Si Si Si O O Si O O O O O Si Si O Si Si O Si Si Si O O O O O O O O O O O Hf Hf O Hf Hf O O O O O O O O O O O O O Hf O Hf O Hf O O O Hf O O O O Hf O O O O O Hf O Hf O Hf Hf Hf Hf Hf Hf Hf Hf O O O Hf Hf O O Hf O O O Hf O Hf Ba O Po O O Ba O O O O Po O O Po O O O Ba Ba Po", "tags": "10111101010011110011001101001001100010001001010101010111000000010100100111211111222121211122212122222212121112221111221211211111212212222222111211111111111111111111", "positions_angstrom": [[1.239, 1.894, 10.098], [8.316, 8.392, 5.596], [4.457, 5.158, 12.268], [10.284, 2.901, 12.682], [2.487, 1.775, 11.151], [5.32, 9.144, 18.163], [6.318, 6.711, 5.418], [5.425, 5.102, 10.954], [1.421, 1.264, 5.672], [3.773, 1.197, 10.37], [6.534, 1.057, 6.097], [5.37, 5.598, 6.109], [0.582, 3.66, 15.323], [4.431, 5.173, 9.707], [8.651, 9.193, 11.707], [8.064, 2.307, 11.756], [9.181, 1.003, 5.738], [1.27, 0.757, 8.969], [6.331, 1.197, 10.105], [6.214, 3.725, 10.86], [0.269, 9.429, 5.872], [5.67, 9.144, 5.904], [8.548, 7.61, 12.256], [3.186, 7.466, 9.187], [2.613, 5.385, 7.713], [6.561, 6.266, 11.093], [7.86, 4.992, 8.274], [8.038, 2.604, 7.454], [2.821, 4.795, 12.187], [3.978, 0.631, 5.872], [2.709, 4.539, 6.328], [9.102, 6.291, 10.09], [1.35, 5.035, 14.934], [3.137, 3.019, 6.626], [5.168, 0.045, 8.17], [8.206, 8.943, 8.497], [1.363, 9.778, 9.652], [0.126, 0.5, 6.255], [1.202, 4.577, 5.736], [2.591, 0.856, 8.042], [5.623, 1.84, 12.638], [9.595, 8.329, 7.918], [6.825, 8.054, 6.179], [2.002, 5.847, 11.309], [2.78, 1.459, 6.541], [5.017, 9.414, 10.655], [8.992, 4.563, 5.934], [8.149, 6.289, 11.404], [10.44, 6.802, 5.944], [9.421, 8.271, 16.04], [10.389, 5.257, 6.417], [1.15, 9.881, 12.736], [3.793, 6.082, 8.553], [10.231, 9.647, 11.881], [9.516, 3.747, 10.146], [6.461, 2.19, 11.345], [3.939, 5.173, 5.441], [8.042, 10.459, 7.931], [7.034, 8.044, 7.808], [0.086, 0.824, 7.868], [4.993, 6.322, 7.51], [9.786, 8.22, 6.303], [7.77, 4.099, 6.924], [8.289, 9.041, 10.119], [9.235, 4.966, 9.143], [5.025, 0.226, 9.792], [6.305, 4.276, 6.266], [5.329, 0.082, 6.547], [9.171, 3.517, 11.714], [7.97, 1.132, 6.819], [10.423, 5.112, 8.051], [2.433, 4.733, 13.752], [7.688, 3.083, 17.417], [8.87, 5.093, 16.131], [6.124, 7.003, 24.204], [5.678, 4.647, 18.647], [10.06, 3.354, 20.594], [2.115, 8.632, 12.21], [8.55, 4.957, 12.273], [0.352, 6.217, 14.355], [8.886, 1.751, 22.442], [2.166, 8.748, 23.831], [4.753, -0.0, 22.731], [8.092, 2.718, 14.61], [10.0, 3.502, 22.731], [7.233, 5.054, 17.53], [6.165, 5.246, 22.248], [4.568, 3.452, 20.623], [7.764, 10.097, 12.681], [5.541, 9.111, 15.579], [8.566, 6.998, 24.257], [3.314, -0.001, 24.255], [3.637, 5.25, 22.443], [2.209, 5.297, 19.246], [0.873, 7.001, 24.203], [10.09, 0.134, 20.571], [6.124, 3.499, 24.206], [0.916, 8.748, 22.246], [3.314, 3.499, 24.259], [2.166, 5.249, 23.831], [8.565, -0.001, 24.255], [7.418, 8.748, 23.832], [2.243, 5.486, 16.186], [2.166, 1.747, 23.831], [10.193, 7.08, 20.473], [0.914, 5.25, 22.244], [7.689, 8.652, 19.812], [8.972, 7.518, 18.805], [4.61, 1.433, 18.303], [3.637, 1.75, 22.442], [8.888, 8.748, 22.442], [8.886, 5.25, 22.441], [5.497, 7.494, 16.768], [7.288, 7.195, 17.598], [4.904, 6.989, 20.57], [10.32, 8.99, 18.408], [8.565, 3.501, 24.258], [6.164, 1.741, 22.249], [2.07, 6.992, 17.68], [0.914, 1.74, 22.247], [9.482, 3.03, 16.472], [4.976, -0.014, 20.644], [7.417, 1.747, 23.833], [5.806, 8.745, 20.126], [0.386, 9.8, 16.546], [10.691, 5.058, 19.568], [0.589, 1.687, 19.684], [4.161, 5.337, 19.717], [4.751, 3.5, 22.735], [3.748, 1.567, 20.119], [3.314, 6.999, 24.256], [6.165, 8.747, 22.248], [2.155, 0.26, 20.201], [10.003, 0.0, 22.73], [7.417, 5.249, 23.833], [3.637, 8.749, 22.441], [0.874, 3.501, 24.2], [4.752, 7.001, 22.732], [6.124, 0.0, 24.204], [0.873, -0.0, 24.203], [2.368, 8.016, 19.368], [0.989, 9.062, 20.176], [6.099, 5.766, 15.872], [10.003, 7.0, 22.729], [5.567, 3.56, 14.459], [4.116, 6.595, 17.873], [9.168, 1.312, 13.727], [1.947, 8.628, 16.543], [2.281, 2.7, 19.453], [7.353, 3.1, 20.253], [8.538, 5.414, 19.095], [4.609, 1.324, 15.573], [10.657, 6.349, 17.967], [2.002, 0.739, 12.335], [8.987, 6.703, 14.926], [10.492, 3.398, 18.149], [0.858, 0.861, 17.758], [1.573, 7.81, 10.379], [2.789, 3.254, 11.69], [0.788, 9.986, 14.287], [9.655, 1.037, 15.786], [4.876, 9.911, 13.092], [2.597, 2.785, 16.955], [5.729, 0.36, 16.906]]}, "run_times": ["melt and quench of 2 cells with the learned potential PET-MAD, 64 runs (164 atoms): 2,503 to 6,316 s each on 4 vCPUs (AMD EPYC, Intel Xeon).", "r²SCAN relaxation, 127 runs (164 atoms): 469 to 2,619 s each on 16 vCPUs (AMD EPYC, Intel Xeon).", "HSE06 single point, 4 runs (164 atoms): 750 to 1,124 s each on 16 vCPUs (AMD EPYC, Intel Xeon)."]}